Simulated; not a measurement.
{"material": "C2/m Ni₃Sn₄(20-1) on P6/mmm NbAu₂(11-20)", "family": "joints between two conductors", "design": {"substrate": "NbAu2", "film": "Ni3Sn4", "fit": 1}, "method": "One abrupt interface between two stoichiometric slabs in vacuum, at 0 K, with the film strained to the substrate. Indices are on the axes of each space group's standard setting. Each crystal was relaxed beforehand in r²SCAN+rVV10 in VASP. The learned potential PET-MAD ranked its faces and endings, and with D3 chose the arrangement, and but for magnetic metals and some other magnets set the film's thinning and inner displacements and each slab's far face, which DFT holds as they are. r²SCAN+rVV10 in our DFT code (PAW, 480 eV, dipole correction) relaxed up to 6 Å on each side of the interface, and the same atoms of each slab alone, for up to three pairs of endings. The values are those of the pair with the highest work of separation less the cost of its two cuts, which is the potential's less what the bare slabs gain in DFT.", "check_against_measurements": {"summary": "The works were compared with published values for 30 pairs. The 6 pairs of solid elements, whose values rest on estimated surface energies, were 0.27 J/m² off (root mean square), but the 24 of a metal on a carbide, nitride or boride, mostly measured as liquid drops and then raised by 28% (the median by which the solid metals' calculated surface energies exceed their liquids' measured surface tensions), were 1.3 J/m² too high on average, and their differences hardly beat predicting none (1.15 against 1.26 J/m²). The work functions of 41 faces, nearly all of elements, were 0.31 eV off, and 0.11 eV too low on average. Works between other compounds, and the distance, are unchecked. About a fifth of the library was added after this comparison: most of its magnets, ordered alloys and semimetals, every crystal of over 24 atoms, and those with Pr, Nd or a noble gas.", "properties": {"work of separation": {"bar": "missed, with an error in a change of 1.18 J/m², against a bar of 0.45 and 1.44 for predicting no change", "least_change_taken_as_resolved": "1.45 J/m²"}, "contact potential": {"bar": "missed, with an error in a change of 0.41 eV, against a bar of 0.30 and 0.82 for predicting no change", "least_change_taken_as_resolved": "0.45 eV"}}}, "warnings": ["Nothing tests how far the two crystals would react in time, or whether this interface could be grown. Other faces, endings or oxygen contents can give very different values."], "substrate": {"formula": "NbAu2", "space_group": "P6/mmm", "lattice_lengths_A": [4.65, 4.65, 2.733], "face": "(11-20)", "cells_in_the_ending": 1, "outer_planes_before_relaxing": "NbAu₂, NbAu₂ at 2.3 Å", "on_the_relaxed_bare_face": "each element's outermost atom lies at a depth of 0.0 Å for Au and 0.3 Å for Nb", "bare_work_function_eV": 5.17}, "film": {"formula": "Ni3Sn4", "space_group": "C2/m", "lattice_lengths_A": [12.135, 4.041, 5.201], "face": "(20-1)", "cells_in_the_ending": 1, "outer_planes_before_relaxing": "Sn, Ni at 0.3 Å, Ni at 0.7 Å, Ni at 1.2 Å", "on_the_relaxed_bare_face": "each element's outermost atom lies at a depth of 0.0 Å for Sn and 0.5 Å for Ni", "note": "The lattice lengths are the unstrained crystal's, and the bare levels the strained film's.", "bare_work_function_eV": 4.43}, "fit": "4 cells of Ni₃Sn₄(20-1) on 5 of NbAu₂(11-20), with [010] along [1-100], in 110.1 Å² and 159 atoms; the film is strained by −0.3% and −0.7% in the plane and +0.5% along its normal", "values": {"work_of_separation_J_per_m2": 2.78, "shortest_distance_across_A": 2.54, "contact_potential_eV": -0.75}, "standard_errors": {}, "definitions": {"work_of_separation_J_per_m2": "The energy to part the interface into two relaxed slabs, with the film still strained.", "shortest_distance_across_A": "The shortest distance between an atom of the substrate and one of the film.", "contact_potential_eV": "The film's work function less the substrate's, on the bare faces that join."}, "search": ["the learned potential PET-MAD, with D3's dispersion, relaxed 30 placings of 3 pairs of endings, and has a work of separation of 2.88 J/m² for this one", "NbAu₂ ends, before relaxing and in one cell of its face, in NbAu₂, NbAu₂ at 2.3 Å", "Ni₃Sn₄ ends, before relaxing and in one cell of its face, in Sn, Ni at 0.3 Å, Ni at 0.7 Å, Ni at 1.2 Å"], "other_endings": ["in the same DFT with Ni₃Sn₄ ending in Sn₂, Sn at 1.6 Å, Ni at 1.9 Å, Ni at 2.4 Å, which ranks 0.49 J/m² behind: contact potential −0.46 eV and work of separation 2.29 J/m², with a bare work function of 4.72 eV for Ni₃Sn₄ and Sn–Au nearest across (its joined cell's furthest atom, of Au, moved 0.73 Å)", "in the same DFT with Ni₃Sn₄ ending in Sn, Sn at 1.3 Å, Ni at 1.7 Å, Ni at 2.1 Å (the cut goes through a plane of Sn₂, and leaves it partly filled, with Sn), which ranks 0.77 J/m² behind: contact potential −0.76 eV and work of separation 2.02 J/m², with a bare work function of 4.42 eV for Ni₃Sn₄ and Sn–Au nearest across (its joined cell's furthest atom, of Sn, moved 1.03 Å)"], "bonding": "shortest distance across 2.54 Å (Ni–Nb, the film's atom first); contacts within 1.17 times their covalent radii and 0.7 Å of both atoms' shortest: Ni–Nb 9.1 per nm² at 2.54–3.37 Å, Ni–Au 11.8 per nm² at 2.56–2.99 Å, Sn–Au 8.2 per nm² at 2.63–3.22 Å, Sn–Nb 4.5 per nm² at 2.77–3.19 Å", "structure": {"cell_A": [[0.0, 8.055, 0.0], [-13.667, 0.0, 0.0], [0.0, 0.0, 38.4]], "symbols": "Nb Au Au Nb Au Au Nb Au Au Nb Au Au Nb Au Au Nb Au Au Nb Au Au Nb Au Au Nb Au Au Nb Au Au Nb Au Au Nb Au Au Nb Au Au Nb Au Au Nb Au Au Nb Au Au Nb Au Au Nb Au Au Nb Au Au Nb Au Au Nb Au Au Nb Au Au Nb Au Au Nb Au Au Nb Au Au Sn Sn Sn Ni Ni Ni Sn Sn Sn Sn Ni Ni Ni Sn Sn Sn Sn Ni Ni Ni Sn Sn Sn Sn Ni Ni Ni Sn Sn Sn Sn Ni Ni Ni Sn Sn Sn Sn Ni Ni Ni Sn Sn Sn Sn Ni Ni Ni Sn Sn Sn Sn Ni Ni Ni Sn Sn Sn Sn Ni Ni Ni Sn Sn Sn Sn Ni Ni Ni Sn Sn Sn Sn Ni Ni Ni Sn Sn Sn Sn Ni Ni Ni Sn", "substrate_atoms": 75, "positions_from_the_learned_potential_A": [[-10.93, 0.0, 7.94], [-9.57, 5.47, 7.61], [-9.56, 2.59, 7.6], [-10.94, 4.03, 9.97], [-9.57, 1.36, 10.08], [-9.57, 6.7, 10.08], [-10.93, 8.05, 12.38], [-9.57, 5.37, 12.38], [-9.57, 2.68, 12.38], [-10.93, 4.03, 14.72], [-9.55, 1.36, 14.72], [-9.55, 6.7, 14.72], [-10.88, 0.01, 16.91], [-9.59, 5.44, 17.16], [-9.6, 2.63, 17.15], [-8.2, 0.0, 7.94], [-6.83, 5.47, 7.61], [-6.83, 2.59, 7.6], [-8.2, 4.03, 9.97], [-6.83, 1.36, 10.08], [-6.84, 6.7, 10.08], [-8.2, 8.05, 12.38], [-6.83, 5.37, 12.38], [-6.83, 2.68, 12.38], [-8.22, 4.03, 14.71], [-6.84, 1.31, 14.64], [-6.84, 6.72, 14.66], [-8.17, 0.02, 17.21], [-6.9, 5.38, 16.95], [-6.91, 2.68, 16.91], [-5.47, 0.0, 7.94], [-4.1, 5.47, 7.61], [-4.1, 2.59, 7.6], [-5.47, 4.03, 9.97], [-4.1, 1.36, 10.08], [-4.1, 6.7, 10.08], [-5.47, 8.05, 12.38], [-4.1, 5.37, 12.38], [-4.1, 2.68, 12.38], [-5.48, 4.03, 14.69], [-4.11, 1.34, 14.67], [-4.12, 6.71, 14.68], [-5.47, 0.02, 16.94], [-4.06, 5.37, 17.01], [-4.05, 2.66, 17.0], [-2.73, 0.0, 7.94], [-1.37, 5.47, 7.61], [-1.36, 2.59, 7.6], [-2.74, 4.03, 9.97], [-1.37, 1.36, 10.08], [-1.37, 6.7, 10.08], [-2.73, 8.05, 12.38], [-1.37, 5.37, 12.38], [-1.37, 2.68, 12.38], [-2.72, 4.03, 14.76], [-1.38, 1.4, 14.72], [-1.38, 6.69, 14.69], [-2.75, 8.03, 16.92], [-1.35, 5.43, 17.15], [-1.34, 2.54, 17.26], [-13.67, 0.0, 7.94], [-12.3, 5.47, 7.61], [-12.3, 2.59, 7.6], [-0.0, 4.03, 9.97], [-12.3, 1.36, 10.08], [-12.3, 6.7, 10.08], [0.0, 8.05, 12.38], [-12.3, 5.37, 12.38], [-12.3, 2.68, 12.38], [-13.66, 4.03, 14.75], [-12.29, 1.35, 14.65], [-12.28, 6.72, 14.63], [-0.04, 8.04, 16.72], [-12.29, 5.48, 16.98], [-12.29, 2.62, 17.0], [-13.26, 0.1, 30.8], [-1.98, 6.14, 30.57], [-4.04, 0.1, 29.23], [-1.4, 0.1, 28.81], [-12.32, 0.1, 28.44], [-2.84, 6.14, 27.95], [-0.14, 6.14, 27.81], [-2.31, 0.1, 26.35], [-11.46, 0.09, 26.08], [-13.62, 6.15, 24.78], [-4.1, 0.09, 24.45], [-1.4, 0.1, 24.02], [-12.33, 0.09, 23.57], [-2.85, 6.15, 23.24], [-11.76, 6.14, 21.91], [-0.52, 0.09, 21.73], [-2.59, 6.19, 20.12], [-13.66, 6.16, 20.14], [-10.91, 2.09, 19.49], [-1.4, 0.16, 19.04], [-12.47, 0.12, 19.19], [-6.43, 6.14, 30.8], [-8.81, 4.13, 30.57], [-10.88, 6.14, 29.23], [-8.23, 6.14, 28.81], [-5.49, 6.14, 28.44], [-9.67, 4.12, 27.95], [-6.98, 4.13, 27.81], [-9.14, 6.14, 26.35], [-4.63, 6.14, 26.08], [-6.79, 4.13, 24.78], [-10.93, 6.13, 24.45], [-8.23, 6.14, 24.02], [-5.51, 6.14, 23.58], [-9.67, 4.13, 23.21], [-4.96, 4.13, 21.96], [-7.36, 6.16, 21.71], [-9.4, 4.12, 20.0], [-6.78, 4.13, 20.17], [-4.04, 0.11, 19.37], [-8.16, 6.18, 19.23], [-5.57, 6.12, 19.16], [-13.26, 4.12, 30.8], [-1.98, 2.11, 30.57], [-4.04, 4.12, 29.23], [-1.4, 4.13, 28.81], [-12.32, 4.12, 28.44], [-2.84, 2.11, 27.95], [-0.14, 2.11, 27.81], [-2.31, 4.12, 26.35], [-11.46, 4.12, 26.08], [-13.62, 2.12, 24.78], [-4.1, 4.12, 24.45], [-1.4, 4.13, 24.02], [-12.33, 4.13, 23.57], [-2.85, 2.1, 23.27], [-11.76, 2.11, 21.93], [-0.51, 4.14, 21.76], [-2.62, 2.08, 20.23], [-0.0, 2.1, 20.19], [-10.93, 6.15, 19.44], [-1.38, 4.1, 19.36], [-12.46, 4.1, 19.23], [-6.43, 2.11, 30.8], [-8.81, 0.1, 30.57], [-10.88, 2.11, 29.23], [-8.23, 2.11, 28.81], [-5.49, 2.11, 28.44], [-9.67, 0.1, 27.95], [-6.98, 0.1, 27.81], [-9.14, 2.11, 26.35], [-4.63, 2.11, 26.08], [-6.79, 0.11, 24.78], [-10.93, 2.1, 24.45], [-8.23, 2.11, 24.02], [-5.52, 2.1, 23.58], [-9.67, 0.09, 23.24], [-4.95, 0.1, 21.9], [-7.36, 2.09, 21.71], [-9.44, 0.08, 20.09], [-6.76, 0.08, 20.02], [-4.04, 4.12, 19.55], [-8.16, 2.05, 19.24], [-5.59, 2.13, 19.16]], "relaxed_positions_A": [[-10.93, 0.0, 7.94], [-9.57, 5.47, 7.61], [-9.56, 2.59, 7.6], [-10.94, 4.03, 9.97], [-9.57, 1.36, 10.08], [-9.57, 6.7, 10.08], [-10.93, 8.05, 12.38], [-9.57, 5.37, 12.38], [-9.57, 2.68, 12.38], [-10.93, 4.03, 14.71], [-9.56, 1.36, 14.73], [-9.55, 6.71, 14.72], [-10.87, -0.01, 16.91], [-9.58, 5.44, 17.13], [-9.6, 2.64, 17.13], [-8.2, 0.0, 7.94], [-6.83, 5.47, 7.61], [-6.83, 2.59, 7.6], [-8.2, 4.03, 9.97], [-6.83, 1.36, 10.08], [-6.84, 6.7, 10.08], [-8.2, 8.05, 12.38], [-6.83, 5.37, 12.38], [-6.83, 2.68, 12.38], [-8.23, 4.03, 14.72], [-6.84, 1.32, 14.65], [-6.85, 6.72, 14.67], [-8.15, 0.03, 17.19], [-6.88, 5.38, 16.96], [-6.89, 2.69, 16.91], [-5.47, 0.0, 7.94], [-4.1, 5.47, 7.61], [-4.1, 2.59, 7.6], [-5.47, 4.03, 9.97], [-4.1, 1.36, 10.08], [-4.1, 6.7, 10.08], [-5.47, 8.05, 12.38], [-4.1, 5.37, 12.38], [-4.1, 2.68, 12.38], [-5.49, 4.02, 14.67], [-4.11, 1.33, 14.67], [-4.13, 6.69, 14.69], [-5.44, 0.03, 16.95], [-4.07, 5.34, 17.0], [-4.04, 2.65, 16.98], [-2.73, 0.0, 7.94], [-1.37, 5.47, 7.61], [-1.36, 2.59, 7.6], [-2.74, 4.03, 9.97], [-1.37, 1.36, 10.08], [-1.37, 6.7, 10.08], [-2.73, 8.05, 12.38], [-1.37, 5.37, 12.38], [-1.37, 2.68, 12.38], [-2.72, 4.02, 14.72], [-1.38, 1.39, 14.75], [-1.39, 6.69, 14.68], [-2.77, 7.98, 16.99], [-1.36, 5.32, 17.07], [-1.34, 2.46, 17.34], [-13.67, 0.0, 7.94], [-12.3, 5.47, 7.61], [-12.3, 2.59, 7.6], [-0.0, 4.03, 9.97], [-12.3, 1.36, 10.08], [-12.3, 6.7, 10.08], [0.0, 8.05, 12.38], [-12.3, 5.37, 12.38], [-12.3, 2.68, 12.38], [-13.66, 4.02, 14.72], [-12.3, 1.35, 14.67], [-12.29, 6.72, 14.63], [-0.1, 7.96, 16.78], [-12.29, 5.45, 16.96], [-12.3, 2.6, 17.02], [-13.24, 0.14, 30.81], [-1.95, 6.18, 30.59], [-4.02, 0.14, 29.24], [-1.37, 0.14, 28.83], [-12.3, 0.14, 28.46], [-2.81, 6.18, 27.97], [-0.12, 6.18, 27.83], [-2.29, 0.14, 26.37], [-11.44, 0.14, 26.1], [-13.6, 6.19, 24.79], [-4.08, 0.13, 24.47], [-1.38, 0.14, 24.04], [-12.32, 0.13, 23.6], [-2.84, 6.19, 23.23], [-11.75, 6.18, 21.89], [-0.51, 0.12, 21.74], [-2.56, 6.23, 20.06], [-13.64, 6.22, 20.12], [-10.88, 2.13, 19.51], [-1.38, 0.25, 19.09], [-12.46, 0.2, 19.2], [-6.4, 6.18, 30.81], [-8.79, 4.17, 30.59], [-10.85, 6.18, 29.24], [-8.21, 6.18, 28.83], [-5.46, 6.18, 28.46], [-9.65, 4.17, 27.97], [-6.95, 4.17, 27.83], [-9.12, 6.18, 26.37], [-4.6, 6.18, 26.1], [-6.77, 4.18, 24.79], [-10.91, 6.17, 24.47], [-8.21, 6.18, 24.04], [-5.51, 6.18, 23.62], [-9.67, 4.17, 23.22], [-4.97, 4.16, 21.97], [-7.35, 6.18, 21.72], [-9.38, 4.16, 19.87], [-6.78, 4.17, 20.14], [-4.01, 0.17, 19.43], [-8.14, 6.24, 19.22], [-5.54, 6.17, 19.15], [-13.24, 4.17, 30.81], [-1.95, 2.16, 30.59], [-4.02, 4.17, 29.24], [-1.37, 4.17, 28.83], [-12.3, 4.17, 28.46], [-2.81, 2.15, 27.97], [-0.12, 2.15, 27.83], [-2.29, 4.17, 26.37], [-11.44, 4.16, 26.1], [-13.6, 2.16, 24.79], [-4.08, 4.16, 24.47], [-1.38, 4.17, 24.04], [-12.33, 4.18, 23.59], [-2.84, 2.15, 23.29], [-11.76, 2.16, 21.94], [-0.52, 4.21, 21.76], [-2.61, 2.16, 20.28], [0.0, 2.15, 20.21], [-10.92, 6.21, 19.39], [-1.37, 4.15, 19.35], [-12.45, 4.14, 19.23], [-6.4, 2.15, 30.81], [-8.79, 0.14, 30.59], [-10.85, 2.15, 29.24], [-8.21, 2.16, 28.83], [-5.46, 2.15, 28.46], [-9.65, 0.14, 27.97], [-6.95, 0.14, 27.83], [-9.12, 2.15, 26.37], [-4.6, 2.15, 26.1], [-6.77, 0.15, 24.79], [-10.91, 2.15, 24.47], [-8.21, 2.16, 24.04], [-5.52, 2.15, 23.62], [-9.66, 0.13, 23.25], [-4.97, 0.14, 21.93], [-7.36, 2.14, 21.72], [-9.43, 0.11, 20.12], [-6.74, 0.11, 20.04], [-4.04, 4.16, 19.57], [-8.14, 2.05, 19.24], [-5.57, 2.15, 19.16]], "largest_force_eV_per_A": 0.06}, "run_times": ["structure search with the learned potential PET-MAD and D3 (159 atoms): 258 s on 16 vCPUs (AMD EPYC).", "r²SCAN+rVV10 relaxation of a slab in our DFT code, 7 runs (75 to 159 atoms): 87 to 716 s each on 16 vCPUs (AMD EPYC, Intel Xeon).", "r²SCAN+rVV10 single point of a slab in our DFT code, 7 runs (75 to 159 atoms): 80 to 565 s each on 16 vCPUs (AMD EPYC)."]}